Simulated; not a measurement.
{"formula": "CoTi6N3", "space_group": "P2_1/m", "property": "Bader charges", "method": {"name": "r²SCAN, with Bader's analysis of the density", "program": "our DFT code", "known_error": "In our tests on over 100 crystals, our DFT code's and VASP's mean charges of an element differed by 0.01 e in the median, and by about 0.3 e at most, in perchlorates, where our DFT code's match a calculation with all the electrons."}, "notes": ["Sites are numbered by element in the order of the structure's list, and are given only where an element's atoms differ by 0.05 e or more.", "A Bader charge is not an oxidation state: in a salt it's usually smaller, and in an alloy it also counts how the atoms share the space.", "Our own script averages the atoms' charges, and gives any maximum of the density on a bond between two like atoms of a non-metal or metalloid to those atoms.", "Electrons between the atoms, as in an electride, count as an atom's unless the density has a maximum there.", "The remaining notes are on the crystal's structure and ground state.", "r²SCAN can give a metal moments that are too large, or that the real one lacks, and can choose the wrong order."], "values": {"mean_charges_e": {"Co": -1.77, "Ti": 1.25, "N": -1.91}, "charges_of_unlike_sites_e": {"Ti1": 1.6, "Ti2": 1.17, "Ti3": 1.02, "Ti4": 1.37, "Ti5": 1.03, "Ti6": 1.3}, "mean_basin_volumes_Å3": {"Co": 20.3, "Ti": 10.9, "N": 11.4}}, "structure": {"cell": {"a": 9.007, "b": 2.991, "c": 9.478, "beta": 110.4}, "sites": [["Co", "2e", 0.1261, 0.25, 0.3876], ["Ti", "2e", 0.0345, 0.25, 0.8679], ["Ti", "2e", 0.268, 0.25, 0.1631], ["Ti", "2e", 0.4317, 0.25, 0.7215], ["Ti", "2e", 0.6468, 0.25, 0.5608], ["Ti", "2e", 0.6585, 0.25, 0.0612], ["Ti", "2e", 0.8662, 0.25, 0.3718], ["N", "2e", 0.2298, 0.25, 0.7833], ["N", "2e", 0.4637, 0.25, 0.3574], ["N", "2e", 0.8524, 0.25, 0.9798]], "relaxed_in": "r²SCAN", "starting_structure": "a calculated one from the Alexandria database"}, "ground_state": {"method": "r²SCAN", "program": "our DFT code", "energy_above_hull_meV_per_atom": 91, "magnetic_order": "antiferromagnetic"}, "run_times": {"this_property": ["Our DFT code, r²SCAN single point with Bader charges (20 atoms, 390 k-points, spin-polarised): 7.5 min on 16 vCPUs (Intel Xeon)."]}}